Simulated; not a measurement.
{"formula": "VFe6Al5", "space_group": "P2/m", "property": "relaxed structure and formation energy", "method": {"name": "r²SCAN", "program": "dft", "known_error": "On magnetic metals in our tests, it missed measured formation enthalpies by 0.08 eV per atom and volumes by 2% on average. Its competing phases and elements may have used any of our builds. Put on one zero, their energies agreed within 0.13 meV per atom in nine of ten, but about one magnetic run in fifty ended in another state."}, "notes": ["A learned potential took the relaxation's first steps, and DFT finished it. No distortion of lower symmetry was looked for, except any that an order of spins or orbitals brings, so the crystal may be unstable against one.", "The hull is built from a list of measured and predicted phases of these elements, in the same method. Most of those were relaxed by a learned potential and then loosely by DFT, which in a few left the potential's cell as it was.", "In our tests the cohesive energies of 22 transition metals missed by 0.4 eV per atom on average, and a compound carries its elements' errors in proportion.", "The states at the Fermi level are averaged over about 0.1 eV.", "A label such as Fe1 counts that element's sites, in the structure's order.", "The formation energy is relative to bcc V, ferromagnetic bcc Fe and fcc Al.", "r²SCAN puts the magnetic metals Cr, Fe and Co too low in energy beside many of their compounds, so one that has been made can seem unstable, most of all where that element is among its competing phases. In our tests, the formation energies of CoSb, Co₂P, Zr₂Co, HfCo₂, FeGe, FeSi and Cr₃Si lay about 0.1 to 0.2 eV per atom above measured ones, but those of Pt's alloys with Cr or Fe (CrPt₃, FePt, FePt₃ and Fe₃Pt) lay about as far below.", "r²SCAN can give a metal moments that are too large, or that the real one lacks, and can choose the wrong order."], "caution": "Some of these results are doubtful; see the notes after them.", "structure": {"cell": {"a": 4.068, "b": 5.836, "c": 6.385, "beta": 105.89}, "sites": [["V", "1a", 0, 0, 0], ["Fe", "2j", 0.5, 0.2453, 0], ["Fe", "4o", 0.1395, 0.2483, 0.3439], ["Al", "1b", 0, 0.5, 0], ["Al", "2m", 0.3648, 0, 0.6775], ["Al", "2n", 0.3633, 0.5, 0.6775]], "relaxed_in": "r²SCAN", "before_relaxation": {"source": "a guess, made by putting other elements into a known structure and scaling its cell", "space_group": "Cmmm", "cell": {"a": 4.058, "b": 12.15, "c": 5.759}, "sites": [["V", "2a", 0, 0, 0], ["Fe", "4l", 0, 0.5, 0.2489], ["Fe", "8n", 0, 0.166, 0.2494], ["Al", "2d", 0, 0, 0.5], ["Al", "4i", 0, 0.3338, 0], ["Al", "4j", 0, 0.3341, 0.5]]}}, "values": {"formation_energy_eV_per_atom": -0.186, "energy_above_hull_meV_per_atom": 70, "cohesive_energy_eV_per_atom": 4.4, "band_gap_eV": 0.0, "states_at_fermi_level_per_eV_per_atom": 0.45, "unenhanced_sommerfeld_coefficient_mJ_per_K2_per_mol_of_atoms": 1.06, "density_g_per_cm3": 5.93, "volume_Å3_per_atom": 12.15, "magnetic_order": "antiferromagnetic", "kind_of_order_is_decided_in_this_method": true, "net_moment_μB_per_formula_unit": 0.0, "dimensions_of_bonding": 3, "is_polar": false, "nearest_neighbours_Å": {"Fe–Al": 2.44, "V–Fe": 2.49}, "neighbours": {"V": "8 Fe (4 at 2.49 and 4 at 2.56 Å) and 6 Al (2 at 2.83, 2 at 2.85 and 2 at 2.92 Å)", "Fe1": "6 Al (2 at 2.44, 2 at 2.48 and 2 at 2.52 Å), 2 V at 2.49 Å and 6 Fe at 2.86 to 2.97 Å", "Fe2": "7 Al at 2.48 to 2.57 Å, 5 Fe (1 at 2.55 and 4 at 2.90 to 2.96 Å) and 1 V at 2.56 Å", "Al1": "8 Fe (4 at 2.52 and 4 at 2.57 Å), 4 Al (2 at 2.83 and 2 at 2.84 Å) and 2 V at 2.92 Å", "Al2": "8 Fe at 2.44 to 2.53 Å, 3 Al (1 at 2.78 and 2 at 2.92 Å) and 2 V at 2.83 and 2.85 Å", "Al3": "8 Fe at 2.48 to 2.54 Å and 5 Al at 2.78 to 2.92 Å"}, "lowest_mixture_of_other_formulas": [{"formula": "Fe2Al", "space_group": "P-3m1", "share_of_atoms": 0.667, "formation_energy_eV_per_atom": -0.227, "structure_is_from": "Alexandria"}, {"formula": "VAl3", "space_group": "I4/mmm", "share_of_atoms": 0.222, "formation_energy_eV_per_atom": -0.336, "structure_is_from": "the Materials Project"}, {"formula": "Fe2VAl", "space_group": "Fm-3m", "share_of_atoms": 0.111, "formation_energy_eV_per_atom": -0.264, "structure_is_from": "the Materials Project"}], "energy_above_that_mixture_meV_per_atom": 70}, "notes_on_the_results": {"notes": ["The crystal's relaxation began in space group Cmmm with 12 atoms in the primitive cell, and didn't keep that symmetry.", "Another structure of this formula, one from Alexandria in space group Immm, lies 4 meV per atom above the crystal, which counts as a tie, and has nearly the same volume.", "Against the structure on which the magnetic orders were first compared, the lowest one's relaxation strains the crystal by up to 2.4% and shifts atoms by up to 0.13 Å."]}, "run_times": {"relaxation_and_ground_state": ["The learned potential PET-OMat, first guess at the structure, which DFT may not use (12 atoms): 8 s on 4 vCPUs (AMD EPYC).", "r²SCAN single point, 2 runs (12 atoms, 72 k-points, spin-polarised): 2.2 to 2.8 min each on 4 vCPUs (AMD EPYC).", "r²SCAN single point, 5 runs (spin-polarised, light settings): from 24 s (12 atoms, 320 k-points) to 7.2 min (24 atoms, 160 k-points) on 16 vCPUs (AMD EPYC), summing to 17 min.", "r²SCAN relaxation, 12 runs (spin-polarised): from 16 s (12 atoms, 240 k-points, 5 steps) to 1.9 min (24 atoms, 140 k-points, 14 steps) on 16 vCPUs (AMD EPYC), summing to 9.7 min.", "r²SCAN single point (12 atoms, 320 k-points, light settings): 12 s on 4 vCPUs (AMD EPYC).", "r²SCAN single point, 57 runs (spin-polarised): from 7 s to 78 s (both of those: 12 atoms, 320 k-points, light settings) on 16 vCPUs, summing to 23 min.", "r²SCAN single point with band energies (24 atoms, 288 k-points, bands at 234 k-points, spin-polarised): 85 s on 16 vCPUs (AMD EPYC).", "Together these used 14 vCPU-hours."]}}